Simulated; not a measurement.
{"molecule": "Te(OH)(OMe)", "what": "The cross section and rate for the ionisation of hydroxo(methoxo)tellurium by electrons, with its polarisability, in the gas", "formula": "CH4O2Te", "ligands": {"OH": "hydroxo", "OMe": "methoxo"}, "about": "Each species is calculated as one molecule in vacuum, in its lowest form found. Molecules are chosen to fill series, and some have never been made.", "series": ["The ions of M(OH)(OMe), in the gas", "The ions of Te(OMe)X, in the gas", "The ions of Te(OH)X, in the gas", "The ions of Te(OH)₂₋ₙ(OMe)ₙ, in the gas"], "method": {"structure": "The lowest form found of the neutral, a singlet, from starts that the learned potential OrbMol-v2 proposed. It was relaxed in ωB97X-D3(BJ), in PySCF.", "cross_section": "The binary-encounter-Bethe (BEB) model of Kim and Rudd (Phys. Rev. A 50, 3954), a formula with no fitted constant, on the binding and kinetic energies of Hartree–Fock orbitals from PySCF 2.15.1. Those are in def2-TZVP. The level with the largest share (93%) of the orbital that ωB97X-D3(BJ)'s ion lacks is moved to ωB97M-V's vertical ionisation energy, as is any that lies above that, and the others keep Hartree–Fock's energies, which are often too deep. The rates depend strongly on those levels, so they're rougher than the peak. It's the total over all the ions that a collision gives, but leaves out excitation followed by autoionisation. Orbitals of like energies are listed together. Atoms beyond Ne have that basis uncontracted, and SBKJC core potentials, after Huo and Kim (Chem. Phys. Lett. 319, 576). Ionisation from those cores is left out.", "on_G₀W₀'s_levels": "The same sum, on ωB97X-D3(BJ)'s orbitals in that basis, with their binding energies from PySCF's G₀W₀ (density-fitted, by analytic continuation), and with no level moved. Each estimates a band of the photoelectron spectrum, without spin–orbit coupling, though beyond about 20 eV a real band often breaks up into satellites. Levels that DFT puts deeper than 40 eV only keep DFT's energies, and are marked so. A level's make-up is Löwdin's, in the free atoms' orbitals.", "dipole_and_polarisability": "ωB97M-V without its VV10 term, in PySCF, with all electrons in x2c-TZVPPall and diffuse functions. The polarisability is the electronic part alone, from the dipole in small static fields."}, "checks_against_measurements": ["On 13 measured peak cross sections of main-group molecules (etchants, CO2 and halides of Si, Ga, Ge and Sn), BEB on Hartree–Fock's levels is off by a mean of 1.54 Å² (20.6%), and it misses the limits that were set beforehand (20% in values, 50% in their differences, and 85% of those with the right sign). Its mean signed error is -9.8%, and its largest is 3.71 Å². Its differences between related molecules are 38% off, and 10 of the 11 that are clearly not zero have the right sign. On those 13, BEB on G₀W₀'s levels is off by 22.7%, and misses the limits too. On 7 more (alcohols, oxides of nitrogen and C2H2), which are too few to judge, the two are off by 12.5% and 20.6%, or 16.1% and 19.5% with a rough value for SiMe4.", "The rates, and the cross sections away from the peak, aren't checked.", "On 240 measured photoelectron bands up to 20 eV, of 50 small closed-shell molecules with no metal (matched in order), G₀W₀ is off by a mean of 0.24 eV (1.6%) and at most 1.0 eV, which passes the limit of 3% that was set beforehand. On 58 measured first bands of closed shells, many with heavy atoms, G₀W₀ is off by a mean of 0.15 eV (1.3%) and at most 0.5 eV, which passes the limit of 3% that was set beforehand. Radicals' aren't checked.", "On 16 measured polarisabilities (of hydrides, halides, three metallocenes and OsO4), ωB97M-V is off by a mean of 0.31 Å³ (3.6%), which passes the limit of 6% that was set beforehand, as do its trends. It had no case like this one, so this counts as unchecked."], "vertical_ionisation_energy_eV": {"ωB97M-V": 8.44, "PBE0-D3(BJ)": 8.34, "r²SCAN-D4": 8.24, "B2GP-PLYP-D3(BJ)": 8.34, "CCSD(T)": 8.42}, "Hartree–Fock_orbitals_[binding_eV,kinetic_eV,electrons]": [[8.4, 17.7, 2, "moved to the ionisation energy"], [12.2, 47.8, 2], [12.5, 51.6, 2], [14.0, 44.3, 2], [14.4, 51.5, 2], [16.1, 50.8, 2], [17.0, 35.6, 4], [18.1, 47.5, 2], [21.9, 29.5, 2], [25.3, 39.0, 2], [36.4, 69.3, 4], [306.8, 436.0, 2], [559.7, 794.5, 4]], "BEB_cross_section_Å²": {"10 eV": 0.439, "12 eV": 0.973, "15 eV": 2.01, "20 eV": 4.07, "30 eV": 7.23, "50 eV": 9.85, "70 eV": 10.5, "100 eV": 10.2, "200 eV": 8.2, "500 eV": 4.86, "1000 eV": 2.96}, "its_peak": {"eV": 76, "Å²": 10.5}, "BEB_rate_coefficient_for_Maxwellian_electrons_m³_per_s": {"kT = 2 eV": {"value": 5.1e-16, "with_the_methods'_highest_and_lowest_ionisation_energies": [5.1e-16, 5.8e-16]}, "kT = 3 eV": {"value": 3.1e-15, "with_the_methods'_highest_and_lowest_ionisation_energies": [3.1e-15, 3.4e-15]}, "kT = 5 eV": {"value": 1.6e-14, "with_the_methods'_highest_and_lowest_ionisation_energies": [1.6e-14, 1.7e-14]}, "kT = 10 eV": {"value": 7.6e-14, "with_the_methods'_highest_and_lowest_ionisation_energies": [7.6e-14, 7.8e-14]}}, "on_G₀W₀'s_levels": {"G₀W₀_levels_[binding_eV,kinetic_eV,electrons,make-up]": [[8.3, 20.2, 2, "88% Te 5p"], [10.9, 56.3, 2, "75% O 2p"], [11.3, 53.3, 2, "69% O 2p"], [12.6, 51.9, 2, "72% O 2p"], [13.1, 44.6, 2, "60% O 2p, 20% Te 5p"], [14.8, 51.1, 2, "57% O 2p"], [15.6, 33.4, 4, "42% C 2p, 26% O 2p"], [16.7, 47.6, 2, "61% O 2p"], [20.0, 32.1, 2, "43% Te 5s, 22% O 2p"], [22.5, 37.6, 2, "32% C 2s, 24% H 1s"], [31.0, 68.9, 4, "70% O 2s"], [280.7, 435.6, 2, "99% C 1s", "DFT's"], [523.2, 793.9, 4, "100% O 1s", "DFT's"]], "BEB_cross_section_Å²": {"10 eV": 0.475, "12 eV": 1.13, "15 eV": 2.45, "20 eV": 4.94, "30 eV": 8.47, "50 eV": 11.3, "70 eV": 11.9, "100 eV": 11.5, "200 eV": 9.19, "500 eV": 5.42, "1000 eV": 3.29}, "its_peak": {"eV": 73, "Å²": 11.9}, "BEB_rate_coefficient_for_Maxwellian_electrons_m³_per_s": {"kT = 2 eV": 5.9e-16, "kT = 3 eV": 3.7e-15, "kT = 5 eV": 2e-14, "kT = 10 eV": 9e-14}, "agreement": "Its first level, at 8.28 eV, is 2% below ωB97M-V's vertical ionisation energy without its spin–orbit shift. Its peak is 14% above that on Hartree–Fock's levels, and its rate at kT = 3 eV is 19% above theirs."}, "in_ωB97M-V": {"dipole_moment_D": 0.39, "mean_polarisability_Å³": 9.18}, "atoms_in_ωB97X-D3(BJ)_Å": "Te 0.000 0.000 0.000; O 1.905 -0.381 -0.137; H 2.057 -0.990 -0.867; C -0.149 -1.604 2.379; O -0.506 -1.577 1.000; H -0.571 -0.748 2.918; H 0.939 -1.600 2.501; H -0.552 -2.528 2.798", "run_times": ["ωB97X-D3(BJ) relaxations of a neutral species, with its vibrations, and its single points in four functionals and with spin–orbit coupling, and its ions at that structure, its Hartree–Fock orbitals and its dipole in small fields, in PySCF (8 atoms): 447 s on 4 vCPUs (AMD EPYC).", "ωB97X-D3(BJ) single points of a neutral and its cation, with the neutral's Hartree–Fock orbitals and G0W0 levels, in PySCF (8 atoms): 34 s on 4 vCPUs (AMD EPYC)."]}